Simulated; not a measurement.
{"film": "amorphous In–Zn oxide (In:Zn = 5:1)", "defect": "an oxygen vacancy", "method": "Plane-wave PAW DFT in VASP 6.6.1, with the potentials In_d, Ga_d_GW, Zn, O and H, at 450 eV, in a periodic amorphous cell of about 72 metal atoms, made self-consistent at the one k-point (¼, ¼, ¼). Each run begins with a rough one in PBEsol, which in a charged cell gives a BRMIX warning, as it starts from neutral atoms. Every run is a single point at a structure that r²SCAN relaxed in our DFT code, in a cell that a learned potential had quenched. A defect's structure is a minimum from a search about one site. It needn't be the lowest there, nor its charge the stable one. The cell has one defect for about 100 O, and a uniform background cancels any charge. Its O are matched to the perfect film's by the least movement, which also names any vacant site, and a distance from the defect is from the nearest of that site and its H. r²SCAN and LAK are meta-GGAs, and HSE06 is a screened hybrid. A shift is a core electron's binding energy, as XPS sees it, less its element's mean in the perfect cell. An initial-state shift has no hole, and is that of the depth of r²SCAN's 1s level, for the metals too. A shift with the hole comes from the cost in total energy of taking an electron from one atom's O 1s, In 3d, Ga 2p or Zn 2p shell and out of the cell, while the valence electrons relax, without spin, and the atoms and the other core electrons are held. That cost less the 1s level's depth is set against its mean over eight O, or two atoms of that metal, drawn at random from the perfect cell, and the difference is added to the initial-state shift. A defect's cell is aligned with the perfect one on the levels of the half of the atoms that lie furthest from the defect. The atoms described are any hydroxyl's O, the nearest metal to any H on metal and, where electrons are trapped, the nearby metal or pair of metals whose spheres gain most s electrons in r²SCAN. Beside an H, those must also match the metals that hold the electrons in our DFT code. If that leaves no O or no metal, the most changed one is added, which is that within 4 Å whose 1s level the defect moves most, up or down. In, Ga and Zn count as bonded to O within 2.65, 2.35 and 2.5 Å, and to H within 2.45, 2.2 and 2.25, and H to O within 1.3.", "film's_making": "The film is modelled by 7 cubic, periodic and stoichiometric cells of 174 atoms, with no surface and no hydrogen of their own. A learned potential cooled each from a melt, at 30 K/ps from 1,900 to 700 K, at no pressure. Most compositions were cooled more slowly, but those like this one then tend to crystallise. 1 more of this film's cells was dropped for beginning to crystallise. r²SCAN relaxed the cells to zero pressure, though a cube keeps a shear stress of about 1 GPa, and aged them: it put a vacancy (neutral, and +2) or a proton at each O, or a hydride beside each metal atom, relaxed, undid that and relaxed again, and kept any form that was over 0.04 eV lower with no O–O or metal–metal bond. A wider search can still find lower ones. A sputtered or ALD film isn't made so, and its structure may differ.", "known_errors": "An initial-state shift can have the wrong sign beside a defect: in our first 450 or so defects, r²SCAN's hole added 0.4 to 1.0 eV at a hydroxyl, and took 0.3 to 1.0 eV from a metal with trapped electrons, 0.2 ± 0.1 from a hydride's metal and 0.1 ± 0.2 from an O beside a vacancy. Beside a charged defect that was alone, with no free carriers, the shifts would be roughly 0.2 eV higher for each positive charge and lower for each negative one, which can be 100% of them, and that isn't added. The few drawn atoms leave the zero of the shifts with a hole unsure by about 0.04 eV, or 8% of a shift of 0.5 eV. In five defects' cells, a cutoff of 600 eV or four k-points moved r²SCAN's shifts by at most 0.01 eV, or 2% of their mean size. Between gases, such shifts were within about 5% of those of PySCF with all electrons, though each metal had only two or three gases. No larger cell was tried, and no second code has repeated a film.", "lab_check": "Against hydroxyls' measured O 1s shifts in eight crystalline hydroxides and oxyhydroxides, r²SCAN's were 14% (0.16 eV) off on average, mostly too small, which passes our bar of 25%. LAK's and HSE06's were 12% off. In amorphous InGaZnO₄, ZnGa₂O₄ and ZnAl₂O₄, seven separations of O 1s from a metal's line, less the same in that metal's own oxide, were 92% (0.23 eV) off in r²SCAN, which misses that bar, though the sources themselves scatter by 0.1 to 0.3 eV. The shifts of metal–metal bonds in GaSe and InSe had the right sign and were 33% too small, but are too few for a test. No shift at a vacancy or a hydride was checked.", "series": "XPS shifts: oxygen vacancies in amorphous In–Zn oxide (In:Zn = 5:1)", "cell": {"name": "cell 7, site 101", "atoms_with_no_defect": "In60 Zn12 O102", "side_Å": 13.26, "film's_density_g/cm³": 6.63}, "charge": "+2", "metals_about_the_vacant_site_in_the_perfect_film": "In3", "atoms_within_4_Å_of_the_defect_or_described_below,_by_their_numbers_in_this_cell,_xyz_in_Å": "the vacant site: 0.00 0.00 0.00; O 92: -1.44 0.95 -0.56; In 37: -1.27 -1.12 -0.87; O 115: -0.57 -1.40 1.21; In 22: 0.18 2.04 -0.05; In 32: 1.26 -0.72 1.61; O 134: 1.59 1.27 1.41; O 86: 2.47 -1.73 0.26; O 123: 0.52 1.93 -2.35; O 95: -0.41 -2.89 -1.66; O 84: -1.55 -0.58 -3.03; O 160: -3.35 -0.94 -0.84; In 21: 1.65 -3.14 -1.07; O 91: -0.22 3.34 1.62; O 153: 2.28 -1.79 -2.54; O 93: 1.80 3.39 -0.39; In 42: -2.90 1.08 -2.32; In 50: -1.87 -2.39 2.61", "about_this_form": ["A wider search in r²SCAN has since found a lower form at this site and charge.", "The perfect film here is a lower form of the cell, to which the search for this defect led, though the drawn atoms are the first form's."], "atoms": [{"line": "O 1s of atom 115", "is": "the most changed O within 4 Å", "neighbours_(and_how_many_O_each_metal_has)": "In at 1.99 Å (4 O), In at 2.15 Å (5 O), In at 2.21 Å (5 O)", "from_the_defect_Å": 1.94, "in_the_perfect_film": "In at 2.01 Å (5 O), In at 2.02 Å (5 O), In at 2.11 Å (6 O)", "moved_from_there_Å": 1.71, "initial-state_shift_in_r²SCAN_eV": 0.43, "of_which_the_change_from_the_perfect_film_eV": 0.74, "shift_with_the_hole_eV": {"r²SCAN": 0.35, "LAK": 0.39, "HSE06": 0.38}}, {"line": "In 3d of atom 32", "is": "the most changed metal within 4 Å", "neighbours": "O at 1.99, 2.02, 2.07 and 2.08 Å; nearest metal In at 3.25 Å", "from_the_defect_Å": 2.17, "in_the_perfect_film": "O at 2.02, 2.05, 2.06, 2.09 and 2.38 Å; nearest metal In at 3.22 Å", "moved_from_there_Å": 0.12, "initial-state_shift_in_r²SCAN_eV": 0.43, "of_which_the_change_from_the_perfect_film_eV": 0.76, "shift_with_the_hole_eV": {"r²SCAN": 0.44, "LAK": 0.41, "HSE06": 0.51}}], "other_atoms_within_4_Å": {"columns": "the atom (and its neighbours), its distance from the defect in Å, its initial-state shift in r²SCAN, and the change in that from the perfect film, in eV", "rows": ["O 92 (In3, was In4) 1.81 -0.16 -0.10", "In 37 (5 O) 1.90 0.24 0.03", "In 22 (5 O) 2.05 0.29 -0.02", "O 134 (In4) 2.48 0.45 0.45", "O 86 (In4, was In3) 3.03 0.56 0.57", "O 123 (In3Zn) 3.09 -0.03 -0.19", "O 95 (In3Zn) 3.36 0.69 0.00", "O 84 (In4) 3.45 -0.05 -0.18", "O 160 (In4) 3.58 -0.23 -0.25", "In 21 (5 O) 3.70 0.33 0.15", "O 91 (In3Zn) 3.72 -0.12 -0.15", "O 153 (In2Zn) 3.86 -0.09 0.20", "O 93 (In3Zn) 3.86 -0.03 0.02", "In 42 (6 O) 3.87 -0.15 -0.16", "In 50 (5 O) 4.00 -0.12 0.15"]}, "initial-state_shifts_in_r²SCAN_of_the_cell's_101_O": {"mean_change_from_the_perfect_film_of_the_11_within_4_Å_eV": 0.1, "greatest_eV": {"here": 0.88, "at_the_same_sites_in_the_perfect_film": 0.84}, "number_over_+0.8_eV": {"here": 1, "at_the_same_sites_in_the_perfect_film": 1}}, "rough_addition_to_the_shifts_beside_the_defect_if_it_were_alone,_with_no_background_or_free_carriers,_as_a_point_charge_in_the_film's_calculated_static_permittivity_eV": 0.33, "mean_seconds_for_one_hole_on_16_vCPUs,_with_the_last_two_starting_from_r²SCAN's_orbitals": {"the start in PBEsol": 234, "r²SCAN": 358, "LAK": 496, "HSE06": 2133}, "run_times": ["r²SCAN ground state, with core levels and field gradients, in VASP, 2 runs (173 to 174 atoms): 649 to 734 s each on 16 vCPUs (AMD EPYC, Intel Xeon).", "single points with a core hole in r²SCAN, then LAK, then HSE06, in VASP, 2 runs (173 atoms): 3,037 to 3,410 s each on 16 vCPUs (AMD EPYC).", "LAK ground state, with core levels and field gradients, in VASP (173 atoms): 850 s on 16 vCPUs (AMD EPYC).", "HSE06 ground state, with core levels and field gradients, in VASP (173 atoms): 2,853 s on 16 vCPUs (AMD EPYC)."]}